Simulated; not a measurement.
{"formula": "K2BaCaCl6", "space_group": "P2_1/c", "property": "band gap", "method": {"name": "HSE06, without phonons or spin–orbit coupling, but for the values that name the coupling", "program": "dft"}, "notes": ["Coordinates of k are in the reciprocal axes of the conventional cell."], "values": {"band_gap_eV": 6.78, "gap_type": "indirect, but nearly direct", "valence_top_at": "zone-boundary point k = (0.5, 0, 0)", "conduction_bottom_at": "Γ", "least_direct_gap_eV": 6.79, "least_direct_gap_at": "Γ", "band_gap_with_spin_orbit_eV": 6.77}, "structure": {"cell": {"a": 7.336, "b": 7.903, "c": 12.882, "beta": 124}, "sites": [["K", "4e", 0.2828, 0.0821, 0.7517], ["Ba", "2a", 0, 0, 0], ["Ca", "2d", 0.5, 0, 0.5], ["Cl", "4e", 0.1301, 0.0554, 0.2664], ["Cl", "4e", 0.2674, 0.6799, 0.0671], ["Cl", "4e", 0.4037, 0.2064, 0.0727]], "relaxed_in": "r²SCAN+rVV10", "starting_structure": "a calculated one from the Alexandria database"}, "ground_state": {"method": "r²SCAN+rVV10", "program": "dft", "energy_above_hull_meV_per_atom": 53, "band_gap_eV": 6.03, "magnetic_order": "none"}, "notes_on_the_results": {"notes": ["The gap with spin–orbit coupling is HSE06's, less the 0.01 eV that the coupling takes from the gap in r²SCAN on this structure."], "on_the_method": {"known_error": "In our tests on 19 halides to which it gave over 6 eV, HSE06 was 2 eV narrower than the measured gap on average."}}, "run_times": {"this_property": ["HSE06 single point with band energies (20 atoms, 8 k-points, bands at 5 k-points): 28 s on 16 vCPUs (Intel Xeon).", "r²SCAN single point (20 atoms, 18 k-points): 23 s on 4 vCPUs (Intel Xeon).", "r²SCAN single point (20 atoms, 72 k-points): 17 s on 16 vCPUs (Intel Xeon).", "r²SCAN single point with band energies, 2 runs (20 atoms, 18 k-points): 18 s (bands at 40 k-points) and 33 s (bands at 54 k-points) on 16 vCPUs (Intel Xeon).", "r²SCAN+SOC single point with band energies (20 atoms, 18 k-points, with a search for the band edges over many further k-points): 41 s on 16 vCPUs (Intel Xeon).", "Together these used 38 vCPU-minutes.", "Of these, the runs added for a study of the band edges with spin–orbit coupling (methods run: r²SCAN, r²SCAN+SOC) used 31 vCPU-minutes.", "A calculation may also rest on runs that weren't added for it."]}}